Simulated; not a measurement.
{"formula": "LiCo2O4", "space_group": "P2/m", "property": "orbital make-up of the electronic states", "method": {"name": "r²SCAN+U (U = 2.3 eV on Co), with Löwdin's projections of the states", "program": "our DFT code", "known_error": "In our tests on eleven compounds of Cr to Ni, VASP's U, which acts on other orbitals than our DFT code's, gave the d states 1 to 9 points more of the valence edge, in one made the lowest empty state another band's, and moved the d states' centre up by up to 0.4 eV and the anion's p down by up to 0.6 in the five where those were compared, while another choice of orbitals often changes a share by 10 to 60% of itself."}, "notes": ["Our DFT code projects the states on free atoms' orbitals, made orthogonal by Löwdin's method, and our own script averages over energy, so counts and shares are approximate.", "A shell's centre is the mean energy of the middle 80% of its filled states, over all its element's atoms, and its marks are the means around their 10% and 90% points. Its count includes its share of the bonds, so a formally empty shell has one too.", "What a shell has below the lowest energy that is counted, as in the 2s bands of N, O and F, is left out, so its count can be short.", "Energies are from the valence-band top, and states are counted down to −12 eV. A shell may have gaps between its marks, so its centre is a mean and needn't be a level. Weight in a distant band can pull a mark far out, and the centre too.", "The U lowers the filled states of the shell that it acts on and raises the empty ones, so these figures depend on its size.", "The shares of the highest filled and the lowest empty state are means over any states that are degenerate with them. Those within 0.3 eV can differ, since a flatter band nearby can outweigh that state.", "The rest of the states lies in shells that aren't named, such as most elements' outer s, or in no orbital, as between the atoms. Most metals' empty p shells aren't projected on, so their neighbours' counts and shares take in part of that weight.", "The remaining notes are on the crystal's structure and ground state.", "A real form can lie above another if it is made at high pressure or temperature. DFT can also misrank two forms, as r²SCAN puts rutile above anatase, and hcp Co above bcc.", "In our tests on oxides, the gap in r²SCAN with a U missed measured ones by 0.5 eV on average, and was about as often too wide as too narrow.", "r²SCAN+U can choose the wrong magnetic order, or give one to a crystal that really has none."], "caution": "The crystal's structure or ground state is in some doubt; see the notes after the results.", "values": {"filled_shells": {"Co 3d": {"electrons_per_atom": 7.0, "centre_eV": -2.91, "lower_mark_eV": -5.9, "upper_mark_eV": -0.7}, "O 2p": {"electrons_per_atom": 4.9, "centre_eV": -3.28, "lower_mark_eV": -5.9, "upper_mark_eV": -0.8}}, "shares_within_0.3_eV_of_the_valence_band_top_percent": {"Co 3d": 52, "O 2p": 47, "the rest": 1}, "shares_within_0.3_eV_of_the_conduction_band_bottom_percent": {"Co 3d": 82, "O 2p": 16, "the rest": 2}, "shares_of_the_highest_filled_state_percent": {"Co 3d": 50, "O 2p": 49, "the rest": 1}, "shares_of_the_lowest_empty_state_percent": {"Co 3d": 77, "O 2p": 20, "the rest": 3}}, "structure": {"cell": {"a": 4.829, "b": 2.809, "c": 5.091, "beta": 109.9}, "sites": [["Li", "1a", 0, 0, 0], ["Co", "1f", 0, 0.5, 0.5], ["Co", "1g", 0.5, 0, 0.5], ["O", "2m", 0.2321, 0, 0.7015], ["O", "2n", 0.2515, 0.5, 0.2922]], "relaxed_in": "r²SCAN+U (U = 2.3 eV on Co)", "starting_structure": "a calculated one from the Materials Project"}, "ground_state": {"method": "r²SCAN+U", "program": "our DFT code", "energy_above_hull_meV_per_atom": 49, "magnetic_order": "antiferromagnetic"}, "notes_on_the_results": {"notes": ["The remaining notes are on the crystal's structure and ground state.", "Another structure of this formula, one from the Materials Project in space group I4_1/amd, lies 42 meV per atom below the crystal.", "The electrons with a U may settle in several states, and this is the lowest that a search found in this cell."]}, "run_times": {"this_property": ["Our DFT code, r²SCAN+U single point with density of states (14 atoms, 6×6×6 k-mesh, 12×12×12 k-mesh for the density of states, spin-polarised): 73 s on 16 vCPUs (AMD EPYC)."]}}